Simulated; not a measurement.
{"formula": "KMoO2F3", "space_group": "Imma", "property": "band gap", "method": {"name": "HSE06, without phonons or spin–orbit coupling, but for the values that name the coupling", "program": "dft"}, "notes": ["HSE06's band edges were sought on its k-mesh, at points where the ground state's bands lie at or near their edges, and where its own levels pointed to a narrower gap. So a place that symmetry doesn't fix is usually taken from those bands, and is only rough.", "Coordinates of k are in the reciprocal axes of the conventional cell."], "values": {"band_gap_eV": 5.15, "gap_type": "indirect, but nearly direct", "valence_top_at": "zone-boundary point k = (0, 0, 1)", "conduction_bottom_at": "near k = (0, 0.4, 0)", "least_direct_gap_eV": 5.16, "least_direct_gap_at": "near k = (0, 0.4, 0)", "band_gap_with_spin_orbit_eV": 5.14}, "structure": {"cell": {"a": 5.471, "b": 6.308, "c": 12.942}, "sites": [["K", "4e", 0, 0.25, 0.6389], ["Mo", "4e", 0, 0.25, 0.1231], ["O", "8i", 0.2587, 0.25, 0.459], ["F", "4c", 0.25, 0.25, 0.25], ["F", "8h", 0, 0.0438, 0.8396]], "relaxed_in": "r²SCAN", "starting_structure": "a calculated one from the Open Quantum Materials Database"}, "ground_state": {"method": "r²SCAN", "program": "dft", "energy_above_hull_meV_per_atom": 0, "band_gap_eV": 3.92, "magnetic_order": "none"}, "notes_on_the_results": {"notes": ["The gap with spin–orbit coupling is HSE06's, less the 0.01 eV that the coupling takes from the gap in r²SCAN on this structure."], "on_the_method": {"known_error": "In our tests on 35 oxides of early transition metals to which it gave over 4 eV, HSE06's gap was always wider than the measured one, mostly an edge of absorption, by 1.0 eV on average."}}, "run_times": {"this_property": ["HSE06 single point with band energies (14 atoms, 32 k-points, bands at 5 k-points): 17 s on 16 vCPUs (AMD EPYC).", "r²SCAN+SOC single point with band energies (14 atoms, 48 k-points, with a search for the band edges over many further k-points): 7 s on 16 vCPUs (AMD EPYC).", "Together these used 6.4 vCPU-minutes.", "Of these, the runs added for a study of the band edges with spin–orbit coupling (methods run: r²SCAN+SOC) used 1.9 vCPU-minutes.", "A calculation may also rest on runs that weren't added for it."]}}